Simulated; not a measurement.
{"formula": "BaCa2Si6", "space_group": "Immm", "property": "plasma frequency and Fermi velocity", "method": {"name": "r²SCAN", "program": "The DFT code and BoltzTraP2 26.3.1", "known_error": "In our tests on 28 metals, its plasma frequencies missed the measured ones by 13% in the median and were mostly too high, most of all in the magnets Fe and FeSn, at 1.7 and 2.6 times the measured."}, "notes": ["BoltzTraP2 interpolated the bands from 1151 irreducible k-points. The sums over the Fermi surface are at 300 K, without spin–orbit coupling. The plasma frequency is Drude's, unscreened. All electrons are taken to have one mean free path λ, which isn't calculated. Correlations that make electrons heavier are left out."], "structure": {"cell": {"a": 4.205, "b": 9.28, "c": 10.816}, "sites": [["Ba", "2a", 0, 0, 0], ["Ca", "4j", 0.5, 0, 0.3413], ["Si", "4h", 0, 0.1353, 0.5], ["Si", "8l", 0, 0.2559, 0.3138]], "relaxed_in": "r²SCAN", "starting_structure": "a calculated one from the Alexandria database"}, "values": {"plasma_frequency_eV": 2.4, "rms_fermi_velocity_1e5_m_per_s": 5.91, "resistivity_times_mean_free_path_1e-16_ohm_m2": 52.0, "lowest_plasma_frequency_eV": 2.1, "highest_plasma_frequency_eV": 2.79, "resistivity_times_mean_free_path_along_best_axis_1e-16_ohm_m2": 41.3, "resistivity_times_mean_free_path_along_worst_axis_1e-16_ohm_m2": 63.0}, "ground_state": {"method": "r²SCAN", "program": "dft", "energy_above_hull_meV_per_atom": 109, "magnetic_order": "none"}, "notes_on_the_results": {"notes": ["The plasma frequency is 2.79 eV along a, 2.26 along c and 2.10 along b, with a root mean square of 2.40. On their own k-mesh, these sums have 0.15 states per eV and atom at the Fermi level.", "The resistivity times λ is 41.3 × 10⁻¹⁶ Ω m² along a, 56.9 along c and 63.0 along b, with a harmonic mean of 52.0."]}, "run_times": {"this_property": ["r²SCAN single point with band energies, 7 runs (9 atoms, 288 k-points): from 8 s (bands at 72 k-points) to 16 s (bands at 1,151 k-points) on 16 vCPUs (AMD EPYC), summing to 79 s.", "BoltzTraP2, band interpolation and Boltzmann transport, 4 runs (9 atoms, 5 bands): from 3 s (72 irreducible k-points) to 11 s (1,151 irreducible k-points) on 4 vCPUs (Intel Xeon), summing to 22 s.", "Together these used 23 vCPU-minutes."]}}